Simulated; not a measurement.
{"formula": "GeTeSe", "space_group": "C2/m", "property": "electric field gradients and quadrupole couplings", "method": {"name": "r²SCAN+rVV10", "program": "dft", "known_error": "In our tests on 74 crystals, 83 quadrupole couplings of various elements lay typically 10% from the measured ones, and within 25% four times in five, though small ones can be far off."}, "notes": ["The gradients are for atoms at rest. Vzz is the tensor's principal value of largest size. A coupling is the size of eQVzz/h, for the isotope's tabulated quadrupole moment Q (Stone, IAEA, INDC(NDS)-0833, 2021).", "Spin–orbit coupling is left out, which can move the gradients at and beside Te. In our tests it moved some heavy elements' by next to nothing, and Bi's in Bi₂Se₃ by over half."], "caution": "Some of these results are doubtful; see the notes after them.", "structure": {"cell": {"a": 14.567, "b": 3.702, "c": 6.465, "beta": 93.72}, "sites": [["Ge", "4i", 0.1024, 0, 0.1345], ["Te", "4i", 0.0636, 0, 0.7324], ["Se", "4i", 0.3047, 0, 0.737]], "relaxed_in": "r²SCAN+rVV10", "starting_structure": "a calculated one from the Alexandria database"}, "values": {"sites": {"Ge": {"Vzz_1e21_V_per_m2": 1.15, "asymmetry": 0.64, "Vzz_axis": "along b", "isotope": "73Ge", "quadrupole_coupling_size_MHz": 5.46, "highest_NQR_line_MHz": 0.879}, "Te": {"Vzz_1e21_V_per_m2": -53.6, "asymmetry": 0.36}, "Se": {"Vzz_1e21_V_per_m2": -39.2, "asymmetry": 0.33}}}, "ground_state": {"method": "r²SCAN+rVV10", "program": "dft", "energy_above_hull_meV_per_atom": 59, "magnetic_order": "none"}, "notes_on_the_results": {"notes": ["By Löwdin's projections, Ge's p orbital along the axis of Vzz holds 0.76 electrons, and the two across it 0.79 each on average. These counts move charge from anions to cations, so they compare only between sites with like neighbours, and to about 0.03 electron. In our tests an imbalance of under 0.2 electron followed the gradient poorly.", "At Te and Se, a coarser mesh of k-points may change the gradient by up to a quarter, or by 0.04 × 10²¹ V/m² where it is small."]}, "run_times": {"this_property": ["r²SCAN+rVV10 single point with electric field gradients, 2 runs (6 atoms): 17 s (1,080 k-points) and 30 s (2,520 k-points) on 16 vCPUs (AMD EPYC).", "r²SCAN+rVV10 single point (6 atoms, 588 k-points): 19 s on 16 vCPUs (Intel Xeon).", "Together these used 18 vCPU-minutes."]}}